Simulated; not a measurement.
{"formula": "K2B4O7", "space_group": "P-1", "property": "relaxed structure and ground state", "method": {"name": "B3LYP", "program": "dft", "in_general": "The crystal is relaxed with density functional theory in a plane-wave PAW code, using B3LYP, a hybrid functional that was fitted to molecules, with a fifth of exact exchange, with spin. DFT starts from a learned potential's guess (PET-MAD or PET-OMat) where that lies near the starting structure, and from the starting structure too where the guess goes far. A few collinear magnetic orders are tried wherever a moment survives, and the relaxation keeps the starting symmetry unless such an order lowers it. All this is at 0 K, for perfectly ordered crystals, without zero-point energy, spin–orbit coupling, a Hubbard U or long-range dispersion forces. Here r²SCAN relaxes each crystal first and searches its magnetic orders. B3LYP then relaxes it again on a coarser k-mesh, and its energy is corrected to the usual mesh by the change that r²SCAN shows between the two. In HSE06, where we tested it, that leaves an error of about 2 meV per atom in an insulator, and up to 20 in a metal. Where both functionals give a crystal no moments and a gap of over 0.15 eV, and r²SCAN shows that the coarser mesh displaces its structure, that is corrected in the same way."}, "values": {"volume_Å3_per_atom": 12.41, "density_g_per_cm3": 2.4, "formation_energy_eV_per_atom": -2.605, "band_gap_eV": 6.69, "least_direct_gap_eV": 6.74, "magnetic_order": "none"}, "structure": {"cell": {"a": 6.551, "b": 9.783, "c": 10.505, "alpha": 89.01, "beta": 77.49, "gamma": 79.1}, "sites": [["K", "2i", 0.1466, 0.1208, 0.038], ["K", "2i", 0.1621, 0.5162, 0.1233], ["K", "2i", 0.2598, 0.9939, 0.4109], ["K", "2i", 0.2882, 0.6245, 0.4991], ["B", "2i", 0.05, 0.1542, 0.7299], ["B", "2i", 0.1763, 0.2947, 0.5427], ["B", "2i", 0.3029, 0.91, 0.7333], ["B", "2i", 0.3121, 0.3127, 0.7465], ["B", "2i", 0.3646, 0.8048, 0.1592], ["B", "2i", 0.3711, 0.5549, 0.809], ["B", "2i", 0.3939, 0.2947, 0.3133], ["B", "2i", 0.433, 0.7713, 0.9069], ["O", "2i", 0.0207, 0.2248, 0.6052], ["O", "2i", 0.1535, 0.8682, 0.1885], ["O", "2i", 0.1513, 0.2339, 0.8026], ["O", "2i", 0.1781, 0.0141, 0.6818], ["O", "2i", 0.1929, 0.3128, 0.4108], ["O", "2i", 0.2681, 0.4449, 0.8245], ["O", "2i", 0.2896, 0.8941, 0.8644], ["O", "2i", 0.3041, 0.3466, 0.6079], ["O", "2i", 0.3234, 0.6491, 0.9115], ["O", "2i", 0.3637, 0.257, 0.1877], ["O", "2i", 0.4472, 0.8183, 0.6433], ["O", "2i", 0.4649, 0.7622, 0.259], ["O", "2i", 0.4817, 0.4273, 0.3024], ["O", "2i", 0.4768, 0.7945, 0.0333]], "relaxed_in": "B3LYP", "starting_structure": "a measured one from the Crystallography Open Database", "before_relaxation": {"space_group": "P-1", "cell": {"a": 6.484, "b": 9.604, "c": 10.413, "alpha": 89.28, "beta": 77.25, "gamma": 78.75}, "sites": [["K", "2i", 0.1306, 0.1249, 0.0414], ["K", "2i", 0.1639, 0.52, 0.1255], ["K", "2i", 0.2508, 0.9988, 0.4071], ["K", "2i", 0.2876, 0.6257, 0.5026], ["B", "2i", 0.0498, 0.1547, 0.7321], ["B", "2i", 0.1685, 0.3, 0.5461], ["B", "2i", 0.3088, 0.9112, 0.7296], ["B", "2i", 0.3134, 0.3137, 0.7492], ["B", "2i", 0.3668, 0.8075, 0.1562], ["B", "2i", 0.3747, 0.5566, 0.8119], ["B", "2i", 0.3839, 0.2978, 0.3157], ["B", "2i", 0.4431, 0.7772, 0.9055], ["O", "2i", 0.0119, 0.23, 0.6102], ["O", "2i", 0.1519, 0.8687, 0.181], ["O", "2i", 0.1553, 0.2313, 0.8057], ["O", "2i", 0.1762, 0.0121, 0.6775], ["O", "2i", 0.1803, 0.3206, 0.4147], ["O", "2i", 0.2669, 0.4467, 0.8306], ["O", "2i", 0.2982, 0.9015, 0.8621], ["O", "2i", 0.3034, 0.3501, 0.6101], ["O", "2i", 0.329, 0.6545, 0.9134], ["O", "2i", 0.351, 0.2554, 0.1907], ["O", "2i", 0.4554, 0.8167, 0.639], ["O", "2i", 0.4593, 0.7619, 0.2593], ["O", "2i", 0.4749, 0.431, 0.3019], ["O", "2i", 0.4884, 0.8023, 0.0314]]}}, "measured": ["Measured at an unlisted temperature: a = 6.484 Å, b = 9.604 Å, c = 10.413 Å, α = 89.28°, β = 77.25° and γ = 78.75° (Krogh-Moe, Acta Crystallographica B 28, 3089, 1972; COD 2107366). The relaxed volume is 4.1% larger. In the measured cell, the relaxed fractional coordinates put every atom within 0.12 Å of its measured place."], "notes_on_the_results": {"notes": ["Relaxed K₂B₄O₇: space group P-1, 52 atoms in the primitive cell, 12.41 Å³ per atom, 2.40 g/cm³", "Neighbours: K1 has 9 O (6 at 2.69 to 2.91 and 3 at 3.39 to 3.50 Å) [1 more O at 3.63 Å]. K2 has 7 O at 2.68 to 3.40 Å [2 more O at 3.51 to 3.61 Å]. K3 has 11 O at 2.75 to 3.59 Å and 1 K at 3.49 Å [2 more O at 3.93 to 3.96 Å]. K4 has 8 O at 2.69 to 3.03 Å [1 more O at 3.41 Å]. B1, B4, B7 and B8 have 4 O at 1.44 to 1.51 Å. B2, B3, B5 and B6 have 3 O at 1.36 to 1.38 Å. O1 has 2 B at 1.38 and 1.50 Å (118° apart) and 3 K (1 at 2.69, 1 at 3.03 and 1 at 3.10 Å). O2, O3, O7, O8 and O12 have 2 B at 1.36 to 1.50 Å (118 to 139° apart) and 2 K at 2.69 to 2.95 Å. O4 and O6 have 2 B at 1.36 to 1.50 Å (130 to 135° apart) and 2 K (1 at 2.71 to 2.78 and 1 at 3.13 to 3.24 Å). O5 has 2 B at 1.38 and 1.47 Å (125° apart) and 2 K at 3.03 and 3.07 Å. O9 has 2 B at 1.37 and 1.50 Å (121° apart) and 3 K (1 at 2.68 and 2 at 3.40 Å). O10 and O11 have 2 B at 1.38 to 1.51 Å (111 to 121° apart) and 3 K (2 at 2.77 to 2.92 and 1 at 3.28 to 3.51 Å). O13 has 2 B at 1.38 and 1.51 Å (118° apart) and 3 K (1 at 2.77, 1 at 2.81 and 1 at 3.11 Å). O14 has 2 B at 1.36 and 1.45 Å (136° apart) and 1 K at 2.70 Å. The shortest K–B distance is 3.12 Å and K–K 3.33 Å.", "Formation energy: −2.605 eV per atom, from bcc K (space group Im-3m), α-rhombohedral B (space group R-3m) and O₂ molecules.", "Magnetism: no moments.", "r²SCAN had relaxed the crystal to 11.94 Å³ per atom.", "Band gap (B3LYP): 6.69 eV, indirect, from the zone-boundary point k = (0.5, 0.5, 0) to Γ. The least direct gap is 6.74 eV, at Γ. On this structure r²SCAN's gap is 5.32 eV, and its least direct gap is 5.36 eV. Here k is in the reciprocal axes of the conventional cell."]}, "run_times": {"this_calculation": ["The learned potential PET-MAD, first guess at the structure, which DFT may not use (52 atoms): 28 s on 4 vCPUs (Intel Xeon).", "r²SCAN single point, 3 runs (52 atoms): from 15 s (18 k-points, spin-polarised) to 38 s (72 k-points) on 16 vCPUs (AMD EPYC), summing to 87 s.", "r²SCAN single point (52 atoms, 6 k-points): 9 s on 4 vCPUs (AMD EPYC).", "r²SCAN relaxation (52 atoms, 18 k-points, 5 steps): 20 s on 16 vCPUs (Intel Xeon).", "B3LYP relaxation (52 atoms, 6 k-points, 7 steps): 68 s on 16 vCPUs (AMD EPYC).", "r²SCAN single point with band energies, 2 runs (52 atoms, 18 k-points): 16 s (bands at 30 k-points) and 28 s (bands at 80 k-points) on 16 vCPUs (AMD EPYC).", "B3LYP single point with band energies (52 atoms, 12 k-points, bands at 1 k-point): 35 s on 32 vCPUs (AMD EPYC).", "Together these used 80 vCPU-minutes."]}}